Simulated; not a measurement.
{"formula": "MgSiTeO6", "space_group": "P-31c", "property": "elastic stiffness", "method": {"name": "r²SCAN, from the stresses under strains of about 1% with the atoms relaxed, at 0 K", "program": "dft", "known_error": "In our tests of r²SCAN on semiconductors and insulators without moments, the bulk modulus was typically 6% from the measured one (167 crystals), and the shear modulus 4%, mostly too high (57)."}, "notes": ["The constants are the independent ones, in Voigt's notation, with x along a and y in the plane of a and b.", "The first three moduli are a polycrystal's, as Hill's means of Reuss's and Voigt's bounds, and they give the sound speeds and the Debye temperature. The hydrostatic bulk modulus is a single crystal's, in the limit of zero pressure. The minimum conductivity is Cahill's estimate of what vibrations alone would carry in the same solid fully disordered, at high temperature, and isn't the crystal's.", "An elastically stable crystal can still have unstable vibrations.", "The values leave out spin–orbit coupling.", "The remaining notes are on the crystal's structure and ground state.", "The gap in r²SCAN is typically 20 to 30% too narrow, by our tests."], "values": {"bulk_modulus_GPa": 149, "shear_modulus_GPa": 90.0, "young_modulus_GPa": 225, "poisson_ratio": 0.25, "elastically_stable": true, "elastic_constants_GPa": {"C11": 377, "C12": 141, "C13": 56.6, "C33": 188, "C44": 64.2, "C15": -2.6}, "density_g_per_cm3": 4.97, "hydrostatic_bulk_modulus_GPa": 137, "bulk_modulus_bounds_GPa": [137, 161], "shear_modulus_bounds_GPa": [85.0, 95.1], "universal_anisotropy_index": 0.77, "bulk_over_shear_modulus": 1.65, "young_moduli_along_x_y_z_GPa": [317, 317, 176], "linear_compressibilities_along_x_y_z_per_TPa": [1.44, 1.44, 4.44], "longitudinal_sound_speed_km_per_s": 7.36, "transverse_sound_speed_km_per_s": 4.26, "mean_sound_speed_km_per_s": 4.72, "debye_temperature_K": 648, "minimum_lattice_thermal_conductivity_W_per_m_K": 1.9}, "structure": {"cell": {"a": 4.851, "c": 9.052}, "sites": [["Mg", "2b", 0, 0, 0], ["Si", "2c", "1/3", "2/3", 0.25], ["Te", "2d", "2/3", "1/3", 0.25], ["O", "12i", 0.0199, 0.3707, 0.1381]], "relaxed_in": "r²SCAN", "starting_structure": "a calculated one from the Alexandria database"}, "ground_state": {"method": "r²SCAN", "program": "dft", "energy_above_hull_meV_per_atom": 49, "magnetic_order": "none"}, "run_times": {"this_property": ["r²SCAN relaxation in a fixed cell for the elastic constants, 5 runs (18 atoms, 144 k-points): from 6 s (2 steps) to 16 s (5 steps) on 16 vCPUs (AMD EPYC), summing to 63 s."]}}